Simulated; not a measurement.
{"subject": "A step of wet etching: the Si–O bond of Si(OH)₂F–OSi(OH)₃, attacked in water by HF₂⁻, with no further water molecules", "context": "The cluster is a free molecule that stands for one site of SiO₂, with no lattice to hold it. The etchant is met in buffered and dilute HF. Clusters and etchants are crossed systematically, so this needn't be a workable etch, and one step's rate isn't a film's etch rate.", "cluster_smiles": "O[Si](O)(O)[O:2][Si:1](O)(O)F", "etchant_smiles": "[F-:3].F", "numbered_atoms": "1 is the centre, 2 leaves it, and 3 or an atom like it attacks. Protons on N, O, S and halogens are free to move, so the names are of the starting forms.", "total_charge": -1, "method": {"search": "A learned potential (OrbMol-v2), with a correction for the solvent that we fitted to DFT, searched at random for the complexes, intermediates and saddles, with protons passing directly or by way of the other molecules. It kept only paths on which the named etchant breaks the named bond, though a water may bind the centre too, and which leave the cluster's other bonds whole. So an attack by another of the molecules, on another bond or on a capping group may be faster. Most of that search ran on a quicker network that we taught to copy the potential, which then refined the lowest. All structures are closed shells, so no path by way of radicals, or of the solid's own electrons and holes, was searched.", "structures_and_vibrations": "B3LYP-D4 in PySCF, in a C-PCM continuum of water with SMD's radii (but at least 2 Å for metals), then converged the lowest candidates, followed each saddle downhill to both its ends by relaxations in short steps, and gave the vibrations, by differences of its forces. Its basis is def2-SVP on H to F, and def2-TZVP on heavier atoms without the main groups' f functions, with diffuse functions on N, chalcogens and halogens. Every structure, vibration and energy here is from DFT or beyond. ", "energies": "Final energies are single points by PySCF, in the def2-TZVPD basis with density fitting, in SMD's continuum of water at 25 °C, with SMD18's radii for Br and I and at least 2 Å for each metal. Elements past Kr have def2's scalar-relativistic core potentials, and there is no other relativity, no spin–orbit coupling and no counterpoise correction. The second continuum is C-PCM, with 1.2 times the van der Waals radii (1.32 Å for H, and at least 2.4 Å for metals) and no surface tensions. The values in a vacuum are on the same structures. There most ions with two or more negative charges don't bind their last electrons, which only the basis holds in. CCSD(T) is a composite estimate of its basis limit in a vacuum, with ωB97M-V's solvation energy added: Hartree–Fock in quadruple zeta, MP2's correlation extrapolated from triple and quadruple zeta (both by PySCF), and Psi4's DLPNO-CCSD(T) less its local MP2 in triple zeta, with its normal cut-offs, but for a tight one on pairs and looser ones on triples. The bases are jun-cc-pV(n+d)Z for H, B to F and Al to Cl, cc-pwCVnZ for the d block, and aug-cc-pwCVnZ less its highest diffuse shell for the heavier p block, with core potentials from Cu on. The d block's outer cores and the heavier p block's d shells are correlated, and other cores are frozen. On 14 small reactions of ours, the local approximation was 0.014 eV (0.6% of their mean size) from canonical CCSD(T) on average, and at most 0.04 eV (3%), and bound every complex a little too weakly.", "charges_and_bond_orders": "Charges, Wiberg's bond orders (both in intrinsic atomic orbitals) and frontier levels are ωB97M-V's in SMD. Atoms are numbered by their lines in that point's own structure, and angles are in degrees.", "free_energies": "A free energy adds to each method's energy the zero-point and thermal terms of a rigid rotor and harmonic oscillator, with Grimme's free-rotor entropy for soft modes, at 1 mol/L. Each state is the lowest arrangement that was found for it, with no symmetry number or entropy of conformers, so values are for one bond. Changes of conformer and of hydrogen bonds, the moves of protons away from an intermediate's centre or within the reactants' and products' complexes, and a metal's uptake of water are all taken to be fast.", "barriers_and_rates": "The barrier is the largest rise in free energy along the path, from the separate reactants, their complex, or any intermediate that is reached before that rise's top. B3LYP-D4, with estimated thermal terms, judges which minima off the path are so reached. But where such a minimum seemed deep enough to raise the barrier, and its way in lay within about 30 kJ/mol of that top, ωB97M-V at 25 °C settles it for all methods. Every method's barrier is along the path that is lowest by ωB97M-V, which needn't be its own lowest. Rates are Eyring's, with no tunnelling or recrossing. The continuum is that of pure water at 25 °C at every temperature, which is a rough stand-in for a hot or concentrated bath, and its own entropy is counted in the energy. Bringing molecules together costs a gas's entropy here, so a barrier from the separate reactants probably grows too fast with temperature, by roughly 15 kJ/mol in 100 K, and these rates give no reliable activation energy."}, "known_errors": "These calculations missed their check against measurements, in every method. On 31 measured rates of molecules in water, ωB97M-V's barriers are 13 kJ/mol (17%) off on average, which is over a hundredfold in rate. It orders 49 of 53 clearly different pairs of molecules' rates rightly, but its differences are about as far off as the measured ones are large. Against 19 etch rates of Si, Ge and their compounds, each taken as one site's barrier, it's 27 kJ/mol (30%) off, and orders only 16 of 21 clear pairs rightly, so it doesn't predict selectivities. Its 22 activation energies are 30 kJ/mol (51%) too low on average. No molecule tested an oxidation, fluoride's attack on Si, or any bond of Si or Ge but Si–O, and nothing tested HfO₂, ZrO₂, a low-k film or any III–V compound but AlN. For Si–O bonds, ωB97M-V's barriers are 13 kJ/mol (19%) too high on average for four methylsiloxanes with H₃O⁺ and OH⁻, but 30 (30%) too low against six etch rates of silica. The continuum alone hydrates a small ion too weakly, so with few waters the separate reactants lie too high, by tens of kJ/mol where there are none, and the levels above them are too low. The barrier can still be much higher, with so little water to carry a proton or hydrate the group that leaves. In our own tests, three new searches in place of the one, with an earlier and less thorough way of following them up, moved 102 barriers by 4 kJ/mol (6%) on average, 13 of them by over 10, and by at most 26. Converging and vibrating the structures again in a triple-zeta basis on every atom moved 21 smaller cases' barriers by 1.2 kJ/mol (1.4%) on average, and by at most 4. The forces leave out the grid's response. Adding it, on a finer grid, moved 34 structures' free energies by 0.3 kJ/mol on average (0.4% of a typical barrier), and by at most 3.", "separate_reactants": {"about": "The zero of every level is the cluster alone at 1 mol/L, and the etchant together with its waters at 1 mol/L, each in the continuum.", "cluster": {"centre": "Si6", "centre's_charge": 2.04, "centre's_neighbours": [{"atoms": "Si6–O5", "group": "O(Si), which leaves", "length_ang": 1.609, "bond_order": 0.73, "charge": -1.03, "hydrogen_bonds_accepted": 0}, {"atoms": "Si6–O7", "group": "OH", "length_ang": 1.621, "bond_order": 0.78, "charge": -0.91, "hydrogen_bonds_accepted": 0, "angle_from_the_leaving_atom": 114}, {"atoms": "Si6–O8", "group": "OH", "length_ang": 1.618, "bond_order": 0.78, "charge": -0.91, "hydrogen_bonds_accepted": 0, "angle_from_the_leaving_atom": 109}, {"atoms": "Si6–F9", "group": "F", "length_ang": 1.608, "bond_order": 0.63, "charge": -0.58, "hydrogen_bonds_accepted": 0, "angle_from_the_leaving_atom": 106}], "highest_filled_eV": -11.588, "lowest_empty_eV": 0.46, "imaginary_modes_counted_as_real_per_cm": ["20i"]}, "etchant_with_its_waters": {"molecules": "HF₂⁻", "highest_filled_eV": -11.583}}, "mechanism": "associative: the centre takes a new group, and the bond breaks afterwards", "lowest_path_found": [{"point": "the reactants' complex", "molecules": "Si₂H₅O₆F + HF₂⁻", "free_energy_at_25_C_kJ_per_mol": {"ωB97M-V": -16.2, "PBE0-D3(BJ)": -17.4, "r²SCAN-D4": -24.7, "LC-ωPBE-D3(BJ)": -8.7, "CCSD(T)": -15.8, "ωB97M-V in C-PCM": -15.7}, "energy_without_thermal_terms_by_ωB97M-V_kJ_per_mol": -69.3, "centre": "Si6", "centre's_charge": 2.02, "centre's_neighbours": [{"atoms": "Si6–O5", "group": "O(Si), which leaves", "length_ang": 1.614, "bond_order": 0.73, "charge": -1.03, "hydrogen_bonds_accepted": 0}, {"atoms": "Si6–O7", "group": "OH", "length_ang": 1.624, "bond_order": 0.77, "charge": -0.91, "hydrogen_bonds_accepted": 0, "angle_from_the_leaving_atom": 113}, {"atoms": "Si6–O8", "group": "OH", "length_ang": 1.609, "bond_order": 0.81, "charge": -0.94, "hydrogen_bonds_accepted": 0, "angle_from_the_leaving_atom": 114}, {"atoms": "Si6–F9", "group": "F", "length_ang": 1.613, "bond_order": 0.61, "charge": -0.59, "hydrogen_bonds_accepted": 0, "angle_from_the_leaving_atom": 106}]}, {"point": "saddle 1", "what": "Between the two ends of its descents, Si6–F10 forms.", "unstable_mode_per_cm": "165i", "that_mode_mostly_changes": ["Si6–F10"], "free_energy_at_25_C_kJ_per_mol": {"ωB97M-V": 1.9, "PBE0-D3(BJ)": 8.7, "r²SCAN-D4": -1.6, "LC-ωPBE-D3(BJ)": 12.8, "CCSD(T)": 4.3, "ωB97M-V in C-PCM": 5.1}, "energy_without_thermal_terms_by_ωB97M-V_kJ_per_mol": -53.0, "centre": "Si6", "centre's_charge": 1.98, "centre's_neighbours": [{"atoms": "Si6–O5", "group": "O(Si), which leaves", "length_ang": 1.631, "bond_order": 0.69, "charge": -1.03, "hydrogen_bonds_accepted": 0}, {"atoms": "Si6–O7", "group": "OH", "length_ang": 1.644, "bond_order": 0.74, "charge": -0.92, "hydrogen_bonds_accepted": 0, "angle_from_the_leaving_atom": 118}, {"atoms": "Si6–O8", "group": "OH", "length_ang": 1.643, "bond_order": 0.75, "charge": -0.91, "hydrogen_bonds_accepted": 0, "angle_from_the_leaving_atom": 116}, {"atoms": "Si6–F9", "group": "F", "length_ang": 1.645, "bond_order": 0.55, "charge": -0.63, "hydrogen_bonds_accepted": 0, "angle_from_the_leaving_atom": 99}, {"atoms": "Si6–F10", "group": "F", "length_ang": 2.155, "bond_order": 0.22, "charge": -0.62, "hydrogen_bonds_accepted": 1, "angle_from_the_leaving_atom": 86}]}, {"point": "intermediate 1", "what": "an adduct", "molecules": "Si₂H₅O₆F₂⁻ + HF", "free_energy_at_25_C_kJ_per_mol": {"ωB97M-V": -16.8, "PBE0-D3(BJ)": -8.9, "r²SCAN-D4": -20.0, "LC-ωPBE-D3(BJ)": -5.7, "CCSD(T)": -16.6, "ωB97M-V in C-PCM": -12.4}, "energy_without_thermal_terms_by_ωB97M-V_kJ_per_mol": -78.4, "centre": "Si6", "centre's_charge": 1.96, "centre's_neighbours": [{"atoms": "Si6–O5", "group": "O(Si), which leaves", "length_ang": 1.669, "bond_order": 0.66, "charge": -1.03, "hydrogen_bonds_accepted": 0}, {"atoms": "Si6–O7", "group": "OH", "length_ang": 1.666, "bond_order": 0.73, "charge": -0.92, "hydrogen_bonds_accepted": 0, "angle_from_the_leaving_atom": 121}, {"atoms": "Si6–O8", "group": "OH", "length_ang": 1.708, "bond_order": 0.61, "charge": -0.83, "hydrogen_bonds_accepted": 1, "angle_from_the_leaving_atom": 116}, {"atoms": "Si6–F9", "group": "F", "length_ang": 1.736, "bond_order": 0.46, "charge": -0.65, "hydrogen_bonds_accepted": 0, "angle_from_the_leaving_atom": 91}, {"atoms": "Si6–F10", "group": "F", "length_ang": 1.694, "bond_order": 0.5, "charge": -0.65, "hydrogen_bonds_accepted": 0, "angle_from_the_leaving_atom": 92}]}, {"point": "saddle 2", "what": "Between the two ends of its descents, Si6–O5 breaks and H17 moves from F11 to O5.", "unstable_mode_per_cm": "204i", "that_mode_mostly_changes": ["F11–H17", "O5–Si6", "O5–H17"], "free_energy_at_25_C_kJ_per_mol": {"ωB97M-V": 20.9, "PBE0-D3(BJ)": 25.2, "r²SCAN-D4": 12.6, "LC-ωPBE-D3(BJ)": 31.3, "CCSD(T)": 22.8, "ωB97M-V in C-PCM": 21.8}, "energy_without_thermal_terms_by_ωB97M-V_kJ_per_mol": -30.0, "centre": "Si6", "centre's_charge": 1.99, "centre's_neighbours": [{"atoms": "Si6–O5", "group": "OH(Si), which leaves", "length_ang": 2.209, "bond_order": 0.25, "charge": -0.95, "hydrogen_bonds_accepted": 0}, {"atoms": "Si6–O7", "group": "OH", "length_ang": 1.633, "bond_order": 0.77, "charge": -0.92, "hydrogen_bonds_accepted": 0, "angle_from_the_leaving_atom": 86}, {"atoms": "Si6–O8", "group": "OH", "length_ang": 1.629, "bond_order": 0.78, "charge": -0.93, "hydrogen_bonds_accepted": 0, "angle_from_the_leaving_atom": 85}, {"atoms": "Si6–F9", "group": "F", "length_ang": 1.623, "bond_order": 0.6, "charge": -0.59, "hydrogen_bonds_accepted": 0, "angle_from_the_leaving_atom": 82}, {"atoms": "Si6–F10", "group": "F", "length_ang": 1.647, "bond_order": 0.56, "charge": -0.63, "hydrogen_bonds_accepted": 0, "angle_from_the_leaving_atom": 177}], "other_changing_bonds": [{"atoms": "O5–H17", "length_ang": 1.16, "bond_order": 0.46}, {"atoms": "F11–H17", "length_ang": 1.18, "bond_order": 0.36}]}, {"point": "the products' complex", "molecules": "SiH₂O₂F₃⁻ + SiH₄O₄", "free_energy_at_25_C_kJ_per_mol": {"ωB97M-V": -37.6, "PBE0-D3(BJ)": -28.0, "r²SCAN-D4": -40.6, "LC-ωPBE-D3(BJ)": -23.1, "CCSD(T)": -40.9, "ωB97M-V in C-PCM": -33.2}, "energy_without_thermal_terms_by_ωB97M-V_kJ_per_mol": -102.5, "centre": "Si6", "centre's_charge": 2.0, "centre's_neighbours": [{"atoms": "Si6–O5", "group": "OH(Si), which leaves", "length_ang": 3.693, "bond_order": 0, "charge": -0.94, "hydrogen_bonds_accepted": 0}, {"atoms": "Si6–O7", "group": "OH", "length_ang": 1.676, "bond_order": 0.68, "charge": -0.89, "hydrogen_bonds_accepted": 1}, {"atoms": "Si6–O8", "group": "OH", "length_ang": 1.676, "bond_order": 0.68, "charge": -0.89, "hydrogen_bonds_accepted": 1}, {"atoms": "Si6–F9", "group": "F", "length_ang": 1.705, "bond_order": 0.48, "charge": -0.63, "hydrogen_bonds_accepted": 1}, {"atoms": "Si6–F10", "group": "F", "length_ang": 1.704, "bond_order": 0.51, "charge": -0.65, "hydrogen_bonds_accepted": 0}, {"atoms": "Si6–F11", "group": "F", "length_ang": 1.638, "bond_order": 0.6, "charge": -0.6, "hydrogen_bonds_accepted": 0}]}], "barrier": {"at_25_C_kJ_per_mol": {"ωB97M-V": 37.7, "PBE0-D3(BJ)": 42.5, "r²SCAN-D4": 37.3, "LC-ωPBE-D3(BJ)": 40.1, "CCSD(T)": 39.4, "ωB97M-V in C-PCM": 37.4}, "range_over_the_methods_kJ_per_mol": 5.2, "that_range_as_percent_of_ωB97M-V's_barrier": 14, "by_ωB97M-V_it_runs": "from intermediate 1 to saddle 2", "its_parts_by_ωB97M-V_kJ_per_mol": {"energy_in_a_vacuum": 58.8, "the_continuum": -10.4, "zero_point_energy": -9.0, "thermal_enthalpy": -0.2, "minus_T_times_entropy": -1.4}, "the_same_rise_by_the_structures'_B3LYP-D4_kJ_per_mol": 31.0}, "rates": [{"celsius": 25, "barrier_by_ωB97M-V_kJ_per_mol": 37.7, "log10_of_the_rate_per_second_with_1_mol_per_L_of_etchant": {"ωB97M-V": 6.2, "PBE0-D3(BJ)": 5.3, "r²SCAN-D4": 6.3, "LC-ωPBE-D3(BJ)": 5.8, "CCSD(T)": 5.9, "ωB97M-V in C-PCM": 6.2}, "log10_of_the_dilute_rate_constant_from_the_separate_reactants_by_ωB97M-V_L_per_mol_s": 9.1}, {"celsius": 80, "barrier_by_ωB97M-V_kJ_per_mol": 37.6, "log10_of_the_rate_per_second_with_1_mol_per_L_of_etchant": {"ωB97M-V": 7.3, "PBE0-D3(BJ)": 6.5, "r²SCAN-D4": 7.3, "LC-ωPBE-D3(BJ)": 6.9, "CCSD(T)": 7.1, "ωB97M-V in C-PCM": 7.3}}], "net_reaction": {"about": "That bond's reaction with the neutral reagent, between separate molecules in the continuum with no explicit water, each at 1 mol/L but for water, which is pure. Against eight measured equilibria, ωB97M-V's net reactions are 28 kJ/mol (109%) too favourable for the four in which HF replaces a borate's OH, and 6 (47%) off on average for the rest. Against the NBS tables (Wagman et al., J. Phys. Chem. Ref. Data 11, Suppl. 2, 1982), ωB97M-V in SMD hydrates a lone HF 14 kJ/mol (43%) too weakly, and a water 4 kJ/mol (16%) too strongly, which by itself makes the side with HF too high.", "smiles": "F + O[Si](O)(O)O[Si](O)(O)F >> O[Si](O)(F)F + O[Si](O)(O)O", "free_energy_at_25_C_kJ_per_mol": {"ωB97M-V": -26.9, "PBE0-D3(BJ)": -25.4, "r²SCAN-D4": -29.9, "LC-ωPBE-D3(BJ)": -23.7, "CCSD(T)": -26.3, "ωB97M-V in C-PCM": -23.3}, "energy_without_thermal_terms_by_ωB97M-V_kJ_per_mol": -18.4}, "starts_in_the_search": 10517, "series": ["Si–OSi(OH)₃, with OH or F on the centre, in which what changes is the number of F groups on the centre", "M(OH)₂F–OM(OH)₃, in which what changes is the element M", "Si(OH)₂F–OSi(OH)₃ with each etchant"], "structures_ang": {"the separate cluster": ["O -1.373 -2.008 1.056", "Si -1.193 -0.834 -0.059", "O -0.459 -1.336 -1.431", "O -2.723 -0.322 -0.278", "O -0.245 0.373 0.488", "Si 1.176 1.127 0.499", "O 1.483 1.993 -0.837", "O 2.341 0.025 0.709", "F 1.125 2.130 1.755", "H -0.593 -2.498 1.358", "H -0.848 -2.066 -1.935", "H -2.898 0.391 -0.910", "H 0.929 2.752 -1.075", "H 3.277 0.275 0.660"], "the reactants' complex": ["O -0.697 1.629 -0.975", "Si -1.350 0.192 -0.554", "O -1.143 -0.939 -1.713", "O -2.941 0.364 -0.257", "O -0.702 -0.317 0.857", "Si 0.588 -0.502 1.810", "O 0.317 -0.037 3.342", "O 1.889 0.298 1.302", "F 0.893 -2.086 1.826", "F 1.889 1.000 -1.179", "F 1.464 -0.842 -2.523", "H 0.281 1.610 -1.113", "H -0.245 -1.020 -2.106", "H -3.541 0.562 -0.992", "H -0.371 -0.474 3.867", "H 1.959 0.575 0.344", "H 1.708 -0.013 -1.936"], "saddle 1": ["O 1.354 -0.632 -1.941", "Si 1.493 0.238 -0.571", "O 2.017 -0.646 0.709", "O 2.564 1.402 -0.993", "O 0.082 0.873 -0.104", "Si -1.217 0.894 0.881", "O -1.085 0.170 2.351", "O -2.676 1.112 0.156", "F -1.080 2.434 1.441", "F -1.529 -1.146 0.257", "F -0.866 -2.146 -1.727", "H 0.598 -1.258 -1.989", "H 2.853 -1.128 0.621", "H 2.860 2.025 -0.312", "H -1.147 -0.797 2.315", "H -3.038 0.311 -0.251", "H -1.183 -1.707 -0.841"], "intermediate 1": ["O 0.264 -2.949 -1.313", "Si -0.026 -1.353 -1.106", "O -1.518 -1.183 -1.769", "O 1.131 -0.523 -1.914", "O -0.021 -0.948 0.470", "Si -0.414 0.433 1.322", "O -1.864 0.570 2.132", "O 0.738 1.692 1.255", "F -1.112 1.142 -0.100", "F 0.306 -0.165 2.735", "F 1.767 1.998 -0.927", "H 1.157 -3.283 -1.146", "H -1.953 -0.342 -1.556", "H 1.365 0.383 -1.625", "H -2.576 0.939 1.590", "H 1.402 1.660 1.962", "H 1.352 1.929 -0.009"], "saddle 2": ["O 0.424 -0.371 -2.080", "Si -0.714 -0.880 -0.998", "O -2.186 -0.242 -1.320", "O -0.997 -2.487 -1.099", "O -0.088 -0.415 0.417", "Si 0.653 1.593 0.961", "O 1.605 1.488 -0.362", "O 0.996 0.907 2.398", "F -0.893 1.987 0.664", "F 1.127 3.109 1.396", "F 0.230 -1.651 2.366", "H 0.205 -0.278 -3.019", "H -2.327 0.691 -1.100", "H -0.244 -3.095 -1.079", "H 1.401 0.801 -1.028", "H 0.788 -0.043 2.548", "H 0.020 -1.114 1.337"], "the products' complex": ["O -0.359 1.526 -2.096", "Si 0.482 0.125 -1.927", "O 1.077 -0.125 -3.429", "O -0.487 -1.130 -1.528", "O 1.734 0.276 -0.884", "Si -0.671 0.175 1.917", "O -1.419 -1.037 1.034", "O 0.968 0.472 1.735", "F -0.962 1.242 0.619", "F -0.398 -0.870 3.235", "F -1.575 1.140 2.884", "H -0.787 1.809 -1.268", "H 1.642 -0.896 -3.582", "H -0.870 -1.155 -0.616", "H -1.443 -1.898 1.477", "H 1.534 -0.017 2.351", "H 1.531 0.363 0.079"]}, "run_times": ["search by a learned potential (OrbMol-v2) plus a model of solvation, 2 runs (14 to 17 atoms): 110 to 768 s each on 16 vCPUs (AMD EPYC, Intel Xeon).", "convergence of saddles, with the descents to their ends, by B3LYP-D4 in C-PCM water, in PySCF, 2 runs (17 atoms): 265 to 418 s each on 8 vCPUs (AMD EPYC).", "relaxation of the lowest candidates by B3LYP-D4 in C-PCM water, in PySCF, 4 runs (14 to 17 atoms): 199 to 346 s each on 8 vCPUs (AMD EPYC).", "vibrations by B3LYP-D4 in C-PCM water, in PySCF, 6 runs (14 to 17 atoms): 184 to 309 s each on 16 vCPUs (AMD EPYC, Intel Xeon).", "search by a learned potential (OrbMol-v2) plus a model of solvation, 4 runs (2 to 9 atoms): 11 to 208 s each on 4 vCPUs (AMD EPYC).", "relaxation of the lowest candidates by B3LYP-D4 in C-PCM water, in PySCF, 5 runs (2 to 9 atoms): 12 to 68 s each on 4 vCPUs (AMD EPYC).", "vibrations by B3LYP-D4 in C-PCM water, in PySCF, 4 runs (2 to 9 atoms): 6 to 62 s each on 4 vCPUs (AMD EPYC).", "def2-TZVPD single points in PySCF, in four functionals in SMD water, and in ωB97M-V also in C-PCM and a vacuum, 10 runs (2 to 17 atoms): 11 to 552 s each on 4 vCPUs (AMD EPYC, Intel Xeon)."]}